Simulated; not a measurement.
{"formula": "La4RuSeS2", "space_group": "P2/m", "property": "electric field gradients and quadrupole couplings", "method": {"name": "r²SCAN+rVV10", "program": "dft", "known_error": "In our tests on 74 crystals, 83 quadrupole couplings of various elements lay typically 10% from the measured ones, and within 25% four times in five, though small ones can be far off."}, "notes": ["The gradients are for atoms at rest. Vzz is the tensor's principal value of largest size. A coupling is the size of eQVzz/h, for the isotope's tabulated quadrupole moment Q (Stone, IAEA, INDC(NDS)-0833, 2021). A site's number counts its element's sites in the structure's order."], "caution": "Some of these results are doubtful; see the notes after them.", "structure": {"cell": {"a": 7.292, "b": 4.161, "c": 7.403, "beta": 107.63}, "sites": [["La", "2m", 0.2391, 0, 0.775], ["La", "2n", 0.2482, 0.5, 0.2405], ["Ru", "1a", 0, 0, 0], ["Se", "1f", 0, 0.5, 0.5], ["S", "1e", 0.5, 0.5, 0], ["S", "1g", 0.5, 0, 0.5]], "relaxed_in": "r²SCAN+rVV10", "starting_structure": "a calculated one from the Alexandria database"}, "values": {"sites": {"La1": {"Vzz_1e21_V_per_m2": 5.71, "asymmetry": 0.48, "Vzz_axis": "towards a neighbouring Ru", "isotope": "139La", "quadrupole_coupling_size_MHz": 28.5, "highest_NQR_line_MHz": 5.95}, "La2": {"Vzz_1e21_V_per_m2": -2.75, "asymmetry": 0.36, "Vzz_axis": "at 82° to its shortest bond (to S)", "isotope": "139La", "quadrupole_coupling_size_MHz": 13.7, "highest_NQR_line_MHz": 2.89}, "Ru": {"Vzz_1e21_V_per_m2": 13.4, "asymmetry": 0.11, "isotope": "101Ru", "quadrupole_coupling_size_MHz": 149, "highest_NQR_line_MHz": 44.5}, "Se": {"Vzz_1e21_V_per_m2": -3.77, "asymmetry": 0.67}, "S1": {"Vzz_1e21_V_per_m2": -1.96, "asymmetry": 0.39, "isotope": "33S", "quadrupole_coupling_size_MHz": 3.29, "highest_NQR_line_MHz": 1.69}, "S2": {"Vzz_1e21_V_per_m2": 1.54, "asymmetry": 0.15, "isotope": "33S", "quadrupole_coupling_size_MHz": 2.58, "highest_NQR_line_MHz": 1.29}}}, "ground_state": {"method": "r²SCAN+rVV10", "program": "dft", "energy_above_hull_meV_per_atom": 67, "magnetic_order": "none"}, "notes_on_the_results": {"notes": ["At Ru, Se, S1 and S2, a coarser mesh of k-points may change the gradient by up to a quarter, or by 0.04 × 10²¹ V/m² where it is small."]}, "run_times": {"this_property": ["r²SCAN+rVV10 single point with electric field gradients, 2 runs (8 atoms): 22 s (936 k-points) and 36 s (1,760 k-points) on 16 vCPUs (AMD EPYC)."]}}